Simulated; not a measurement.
{"formula": "TlSbS2", "space_group": "P-1", "property": "the electronic permittivity and Born charges in a chosen functional, on the same structure", "method": {"name": "the electrons' response, starting from the crystal as relaxed in r²SCAN+rVV10", "program": "our DFT code", "settings": {"functional": "pbesol"}, "run_in": "PBEsol", "as_run": ["Our DFT code calculated the response to a field by perturbation theory in PBEsol, on the structure from r²SCAN+rVV10."], "by_quantity": ["birefringence: PBEsol, on the structure from r²SCAN+rVV10, of the electrons alone, at long wavelengths; in size", "electronic permittivity: PBEsol, on the structure from r²SCAN+rVV10", "refractive index: PBEsol, on the structure from r²SCAN+rVV10, of the electrons alone, at long wavelengths"], "in_general": "Perturbation theory in the chosen functional, with no U, gives the electrons' response to a uniform field, with local fields and exchange and correlation. The structure and magnetic order stay the ground state's, so a difference between functionals is the electrons' alone. Against about 20 crystals' measurements, the mean permittivity in PBEsol was typically 10% high, in r²SCAN 4% high and in HSE06 2% off, more at narrow gaps. Our DFT code, or in a repeat VASP, gives the permittivity and the Born charges, and our own scripts impose the crystal's symmetry and the charges' sum rule, and take square roots for the indices."}, "notes": ["Our DFT code calculated the response to a field by perturbation theory in PBEsol, on the structure from r²SCAN+rVV10."], "structure": {"cell": {"a": 6.148, "b": 6.319, "c": 11.78, "alpha": 101.37, "beta": 97.6, "gamma": 104.03}, "sites": [["Tl", "2i", 0.0606, 0.3087, 0.1613], ["Tl", "2i", 0.3987, 0.7169, 0.5841], ["Sb", "2i", 0.095, 0.2168, 0.6556], ["Sb", "2i", 0.468, 0.7854, 0.0939], ["S", "2i", 0.0877, 0.1824, 0.4058], ["S", "2i", 0.1271, 0.2134, 0.8803], ["S", "2i", 0.4863, 0.8125, 0.8613], ["S", "2i", 0.499, 0.7795, 0.3251]], "relaxed_in": "r²SCAN+rVV10", "starting_structure": "a measured one from the Crystallography Open Database"}, "values": {"electronic_permittivity_in_PBEsol": 10.81, "refractive_index_in_PBEsol": 3.288, "birefringence_in_PBEsol": 0.647}, "notes_on_the_results": {"notes": ["Electronic permittivity ε∞, with the ions held: principal values of 9.09, 9.95 and 13.40, with a mean of 10.81. Well below the gap and above the vibrations, the mean gives a refractive index of 3.288, and the birefringence is 0.647.", "Born charges in e, as means over directions, with their range over an element's sites: Tl +2.25 to +2.27, Sb +3.31 to +3.52, S −3.00 to −2.74."]}, "run_times": {"this_calculation": ["Our DFT code, PBEsol single point (16 atoms, 40 k-points): 41 s on 4 vCPUs (Intel Xeon).", "Our DFT code, PBEsol DFPT permittivity and Born charges with their ground state (16 atoms, 40 k-points, further k-points of its own for the field's response): 67 s on 16 vCPUs (AMD EPYC).", "Together these used 21 vCPU-minutes."]}}